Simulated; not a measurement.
{"formula": "FePd6Au3", "space_group": "P2_1/m", "property": "magnetic ground state among collinear orders", "method": {"name": "r²SCAN", "program": "dft", "known_error": "On metals of V to Ni other than oxides and halides in our tests, it told rightly whether a magnet has a net moment or is an antiferromagnet in 82 of 96, made strong magnets' net moments 14% too large on average, and gave moments to 13 of 22 that have no magnetic order. Its competing phases and elements may have used any of our builds. Put on one zero, their energies agreed within 0.13 meV per atom in nine of ten, but about one magnetic run in fifty ended in another state."}, "notes": ["The moments are spins alone, and a site's is that within a sphere whose radius is about 0.4 of its atom's shortest bond.", "A label such as Pd1 counts that element's sites, in the structure's order.", "The values with spin–orbit coupling rest on a further run, with no atom moved and the spins started along c. All the others leave it out.", "Moments that are too large can reverse the polarisation's sign, as they do in iron.", "r²SCAN puts the magnetic metals Cr, Fe and Co too low in energy beside many of their compounds, so one that has been made can seem unstable, most of all where that element is among its competing phases.", "In our tests r²SCAN made most magnetic metals' net moments too large, a few by over half. A weak moment can be several times too large, and even a large one may not be real."], "caution": "Some of these results are doubtful; see the notes after them.", "structure": {"cell": {"a": 8.691, "b": 4.008, "c": 8.901, "beta": 92.1}, "sites": [["Fe", "2e", 0.0571, 0.25, 0.3855], ["Pd", "2e", 0.1289, 0.25, 0.6796], ["Pd", "2e", 0.3407, 0.25, 0.3014], ["Pd", "2e", 0.5515, 0.25, 0.8999], ["Pd", "2e", 0.7757, 0.25, 0.5065], ["Pd", "2e", 0.8506, 0.25, 0.8014], ["Pd", "2e", 0.9533, 0.25, 0.1078], ["Au", "2e", 0.2469, 0.25, 0.9957], ["Au", "2e", 0.4482, 0.25, 0.5975], ["Au", "2e", 0.6538, 0.25, 0.207]], "relaxed_in": "r²SCAN", "starting_structure": "a guess, made by putting other elements into another crystal's structure, and relaxing or resizing it with learned potentials"}, "values": {"magnetic_order": "ferromagnetic", "kind_of_order_is_decided_in_this_method": true, "net_moment_μB_per_formula_unit": 4.82, "magnetisation_T": 0.36, "site_moments_μB": {"Fe": 3.57, "Pd1": 0.31, "Pd2": 0.21, "Pd3": 0.09, "Pd4": 0.3, "Pd5": 0.23, "Pd6": 0.22}, "spin_polarisation_at_fermi_level_percent": -47, "with_spin_orbit": {"sizes_of_spin_moments_μB": {"Fe": 3.57, "Pd": {"from": 0.09, "to": 0.3}}, "net_spin_moment_μB_per_formula_unit": 4.78}, "without_it_on_the_same_k_points": {"sizes_of_spin_moments_μB": {"Fe": 3.57, "Pd": {"from": 0.09, "to": 0.31}}, "net_spin_moment_μB_per_formula_unit": 4.81}, "list_of_orders": [{"order": "parallel spins", "energy_meV_per_magnetic_atom": 0}, {"order": "spins opposed in none of the Fe–Fe pairs at 3.05 Å, all at 7.19 Å and none at 8.14 Å", "energy_meV_per_magnetic_atom": 6.4}, {"order": "spins opposed in none of the Fe–Fe pairs at 3.05 Å, none at 7.19 Å and all at 8.14 Å", "energy_meV_per_magnetic_atom": 8.8}, {"order": "spins opposed in none of the Fe–Fe pairs at 3.05 Å, all at 7.19 Å and all at 8.14 Å", "energy_meV_per_magnetic_atom": 10.6}, {"order": "spins opposed in all of the Fe–Fe pairs at 3.05 Å, none at 7.19 Å and all at 8.14 Å", "energy_meV_per_magnetic_atom": 60}]}, "ground_state": {"method": "r²SCAN", "program": "dft", "energy_above_hull_meV_per_atom": 6}, "notes_on_the_results": {"notes": ["By their coarse meshes of k-points, the list's energies can be several meV off.", "The polarisation is averaged over about 0.1 eV, and is negative since it favours the minority spin.", "This is the lowest state found from 12 collinear starts. The list's distances and energies, per Fe, are from rougher runs with fewer k-points, on the structure relaxed from parallel spins. With the two compared states relaxed and with the full k-points, the best other state lies 6.7 meV per Fe higher. The list leaves out further states, from +58 up."]}}